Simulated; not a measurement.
{"formula": "Sr2CoAuN", "space_group": "P4/mmm", "property": "altermagnetism and spin splitting", "method": {"name": "r²SCAN", "program": "dft", "known_error": "Its classing of a given order agreed with a second analysis for all 137 antiferromagnets in our tests, so it is as sure as the calculated order and structure."}, "notes": ["The values leave out spin–orbit coupling.", "The remaining notes are on the crystal's structure and ground state.", "r²SCAN can give a metal moments that are too large, or that the real one lacks, and can choose the wrong order."], "structure": {"cell": {"a": 5.404, "c": 3.571}, "sites": [["Sr", "2e", 0, 0.5, 0.5], ["Co", "1a", 0, 0, 0], ["Au", "1c", 0.5, 0.5, 0], ["N", "1b", 0, 0, 0.5]], "relaxed_in": "r²SCAN", "starting_structure": "a calculated one from the Open Quantum Materials Database"}, "values": {"is_altermagnet": false, "largest_spin_moment_within_a_sphere_μB": 1.29}, "ground_state": {"method": "r²SCAN", "program": "dft", "energy_above_hull_meV_per_atom": 35, "magnetic_order": "antiferromagnetic"}, "notes_on_the_results": {"notes": ["In the calculated order, spins are opposed in all of the Co–Co pairs at 3.57 Å. The real crystal's pattern can be another.", "It isn't an altermagnet, since a translation takes one spin's atoms to the other's, which makes the two spins' bands the same at every k-point. None of the orders that were searched is one."]}}